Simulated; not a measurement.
{"series": "Wet etching by HF, with 2 further water molecules: Ga(OH)₂(H₂O) bound to an element of group V", "what_changes": "the group that leaves", "about": "These values are gathered from the members' own records, and the series may have further members that aren't given here. A pair of members is compared in the methods that have both. The methods disagree on it if two put it in opposite orders, each by more than any stated margin, and it's otherwise too close to tell if one is within that margin. Signs are counted likewise. A percentage is null where the mean size is within the margin. Agreement between methods doesn't show that they're right.", "quantities": [{"quantity": "the free-energy barrier at 25 °C, in kJ/mol, as the largest rise from the separate reactants, their complex or an intermediate", "methods_and_checks": ["Each cluster is a free molecule, whose name gives the bond that breaks after a dash, or as atoms 1 and 2 of its SMILES, and one step's rate isn't a film's etch rate. The functionals' values are def2-TZVPD single points by PySCF 2.15.1, in SMD water unless another continuum is named, on B3LYP-D4's structures, which a learned potential proposed, and with B3LYP-D4's vibrations. Any CCSD(T) is Psi4 1.11's DLPNO, with MP2's correction to the basis limit and ωB97M-V's solvation. The separate reactants are the cluster alone, and the etchant with its waters, each at 1 mol/L but for water, which is pure. Every method's barrier is along the path whose top is the lowest found by ωB97M-V, though it may start from a minimum beside that path, and every method's highest free energy is on that same path, which needn't be the lowest by the other methods. These calculations missed their check against measurements. ωB97M-V's barriers are 13 kJ/mol (17%) off on average for molecules in water, and order 49 of 53 clearly different pairs rightly, but its differences are about as far off as the measured ones are large. Against films' etch rates it's 27 kJ/mol (30%) off for Si, Ge and their compounds, and 44 (54%) too low for metals' oxides. It orders only 24 of 35 clear pairs of films rightly, and wrongly makes nitride faster than silica in dilute HF, and Ge slower than Si in H₂O₂.", "A metal starts with at most four neighbours here, fewer than it has in many solids, and so may react far more easily than its film. Its levels include its uptake of water, which is taken to be fast, so they aren't like for like with a nonmetal's. It can take up only the case's own few waters, which it shares with any second metal, so it may still have too few."], "members": [{"member": "Ga(OH)₂(H₂O)–PH₂", "note": "Binding first.", "ωB97M-V": 70.4, "PBE0-D3(BJ)": 57.0, "r²SCAN-D4": 54.0, "LC-ωPBE-D3(BJ)": 53.9, "CCSD(T)": 71.9, "ωB97M-V in C-PCM": 67.9}, {"member": "Ga(OH)₂(H₂O)–AsH₂", "note": "Binding first.", "ωB97M-V": 79.0, "PBE0-D3(BJ)": 67.8, "r²SCAN-D4": 65.5, "LC-ωPBE-D3(BJ)": 61.8, "ωB97M-V in C-PCM": 89.2}], "agreement": {"margin": 4.0, "all methods": {"on_each_member's_sign": {"agree": 2, "disagree": 0}, "on_each_pair's_order": {"agree": 1, "disagree": 0}}, "PBE0-D3(BJ) against ωB97M-V": {"on_each_member's_sign": {"agree": 2, "disagree": 0}, "on_each_pair's_order": {"agree": 1, "disagree": 0}, "mean_difference": -12.3, "mean_absolute_difference_as_percent_of_the_mean_size": 16.5, "mean_absolute_difference_in_changes_between_members_as_percent_of_their_mean_size": 25.6}, "r²SCAN-D4 against ωB97M-V": {"on_each_member's_sign": {"agree": 2, "disagree": 0}, "on_each_pair's_order": {"agree": 1, "disagree": 0}, "mean_difference": -15.0, "mean_absolute_difference_as_percent_of_the_mean_size": 20.0, "mean_absolute_difference_in_changes_between_members_as_percent_of_their_mean_size": 33.7}, "LC-ωPBE-D3(BJ) against ωB97M-V": {"on_each_member's_sign": {"agree": 2, "disagree": 0}, "on_each_pair's_order": {"agree": 1, "disagree": 0}, "mean_difference": -16.9, "mean_absolute_difference_as_percent_of_the_mean_size": 22.6, "mean_absolute_difference_in_changes_between_members_as_percent_of_their_mean_size": 8.1}, "ωB97M-V in C-PCM against ωB97M-V": {"on_each_member's_sign": {"agree": 2, "disagree": 0}, "on_each_pair's_order": {"agree": 1, "disagree": 0}, "mean_difference": 3.85, "mean_absolute_difference_as_percent_of_the_mean_size": 8.5, "mean_absolute_difference_in_changes_between_members_as_percent_of_their_mean_size": 147.7}}}, {"quantity": "the path's highest free energy above the separate reactants at 25 °C, in kJ/mol", "methods_and_checks": ["Each cluster is a free molecule, whose name gives the bond that breaks after a dash, or as atoms 1 and 2 of its SMILES, and one step's rate isn't a film's etch rate. The functionals' values are def2-TZVPD single points by PySCF 2.15.1, in SMD water unless another continuum is named, on B3LYP-D4's structures, which a learned potential proposed, and with B3LYP-D4's vibrations. Any CCSD(T) is Psi4 1.11's DLPNO, with MP2's correction to the basis limit and ωB97M-V's solvation. The separate reactants are the cluster alone, and the etchant with its waters, each at 1 mol/L but for water, which is pure. Every method's barrier is along the path whose top is the lowest found by ωB97M-V, though it may start from a minimum beside that path, and every method's highest free energy is on that same path, which needn't be the lowest by the other methods. These calculations missed their check against measurements. ωB97M-V's barriers are 13 kJ/mol (17%) off on average for molecules in water, and order 49 of 53 clearly different pairs rightly, but its differences are about as far off as the measured ones are large. Against films' etch rates it's 27 kJ/mol (30%) off for Si, Ge and their compounds, and 44 (54%) too low for metals' oxides. It orders only 24 of 35 clear pairs of films rightly, and wrongly makes nitride faster than silica in dilute HF, and Ge slower than Si in H₂O₂.", "A metal starts with at most four neighbours here, fewer than it has in many solids, and so may react far more easily than its film. Its levels include its uptake of water, which is taken to be fast, so they aren't like for like with a nonmetal's. It can take up only the case's own few waters, which it shares with any second metal, so it may still have too few."], "members": [{"member": "Ga(OH)₂(H₂O)–PH₂", "ωB97M-V": 45.5, "PBE0-D3(BJ)": 27.7, "r²SCAN-D4": 20.0, "LC-ωPBE-D3(BJ)": 32.9, "CCSD(T)": 53.2, "ωB97M-V in C-PCM": 36.6}, {"member": "Ga(OH)₂(H₂O)–AsH₂", "ωB97M-V": 55.2, "PBE0-D3(BJ)": 39.8, "r²SCAN-D4": 32.8, "LC-ωPBE-D3(BJ)": 42.1, "ωB97M-V in C-PCM": 60.0}], "agreement": {"margin": 4.0, "all methods": {"on_each_member's_sign": {"agree": 2, "disagree": 0}, "on_each_pair's_order": {"agree": 1, "disagree": 0}}, "PBE0-D3(BJ) against ωB97M-V": {"on_each_member's_sign": {"agree": 2, "disagree": 0}, "on_each_pair's_order": {"agree": 1, "disagree": 0}, "mean_difference": -16.6, "mean_absolute_difference_as_percent_of_the_mean_size": 33.0, "mean_absolute_difference_in_changes_between_members_as_percent_of_their_mean_size": 24.7}, "r²SCAN-D4 against ωB97M-V": {"on_each_member's_sign": {"agree": 2, "disagree": 0}, "on_each_pair's_order": {"agree": 1, "disagree": 0}, "mean_difference": -24.0, "mean_absolute_difference_as_percent_of_the_mean_size": 47.6, "mean_absolute_difference_in_changes_between_members_as_percent_of_their_mean_size": 32.0}, "LC-ωPBE-D3(BJ) against ωB97M-V": {"on_each_member's_sign": {"agree": 2, "disagree": 0}, "on_each_pair's_order": {"agree": 1, "disagree": 0}, "mean_difference": -12.9, "mean_absolute_difference_as_percent_of_the_mean_size": 25.5, "mean_absolute_difference_in_changes_between_members_as_percent_of_their_mean_size": 5.2}, "ωB97M-V in C-PCM against ωB97M-V": {"on_each_member's_sign": {"agree": 2, "disagree": 0}, "on_each_pair's_order": {"agree": 1, "disagree": 0}, "mean_difference": -2.05, "mean_absolute_difference_as_percent_of_the_mean_size": 13.6, "mean_absolute_difference_in_changes_between_members_as_percent_of_their_mean_size": 141.2}}}, {"quantity": "the free energy of the whole reaction with the neutral reagent, between separate molecules with no explicit water at 25 °C, in kJ/mol", "methods_and_checks": ["Each cluster is a free molecule, whose name gives the bond that breaks after a dash, or as atoms 1 and 2 of its SMILES, and one step's rate isn't a film's etch rate. The functionals' values are def2-TZVPD single points by PySCF 2.15.1, in SMD water unless another continuum is named, on B3LYP-D4's structures, which a learned potential proposed, and with B3LYP-D4's vibrations. Any CCSD(T) is Psi4 1.11's DLPNO, with MP2's correction to the basis limit and ωB97M-V's solvation. The separate reactants are the cluster alone, and the etchant with its waters, each at 1 mol/L but for water, which is pure.", "Against eight measured equilibria, ωB97M-V's net reactions are 28 kJ/mol (109%) too favourable for the four in which HF replaces a borate's OH, and 6 (47%) off on average for the rest.", "Against the NBS tables (Wagman et al., J. Phys. Chem. Ref. Data 11, Suppl. 2, 1982), ωB97M-V in SMD hydrates a lone HF 14 kJ/mol (43%) too weakly, and a water 4 kJ/mol (16%) too strongly, which by itself makes the side with HF too high."], "members": [{"member": "Ga(OH)₂(H₂O)–PH₂", "ωB97M-V": -60.4, "PBE0-D3(BJ)": -49.2, "r²SCAN-D4": -60.1, "LC-ωPBE-D3(BJ)": -59.2, "CCSD(T)": -55.8, "ωB97M-V in C-PCM": -59.9}, {"member": "Ga(OH)₂(H₂O)–AsH₂", "ωB97M-V": -44.9, "PBE0-D3(BJ)": -34.4, "r²SCAN-D4": -46.0, "LC-ωPBE-D3(BJ)": -45.8, "CCSD(T)": -40.4, "ωB97M-V in C-PCM": -43.2}], "agreement": {"margin": 4.0, "all methods": {"on_each_member's_sign": {"agree": 2, "disagree": 0}, "on_each_pair's_order": {"agree": 1, "disagree": 0}}, "PBE0-D3(BJ) against ωB97M-V": {"on_each_member's_sign": {"agree": 2, "disagree": 0}, "on_each_pair's_order": {"agree": 1, "disagree": 0}, "mean_difference": 10.8, "mean_absolute_difference_as_percent_of_the_mean_size": 20.6, "mean_absolute_difference_in_changes_between_members_as_percent_of_their_mean_size": 4.5}, "r²SCAN-D4 against ωB97M-V": {"on_each_member's_sign": {"agree": 2, "disagree": 0}, "on_each_pair's_order": {"agree": 1, "disagree": 0}, "mean_difference": -0.4, "mean_absolute_difference_as_percent_of_the_mean_size": 1.3, "mean_absolute_difference_in_changes_between_members_as_percent_of_their_mean_size": 9.0}, "LC-ωPBE-D3(BJ) against ωB97M-V": {"on_each_member's_sign": {"agree": 2, "disagree": 0}, "on_each_pair's_order": {"agree": 1, "disagree": 0}, "mean_difference": 0.15, "mean_absolute_difference_as_percent_of_the_mean_size": 2.0, "mean_absolute_difference_in_changes_between_members_as_percent_of_their_mean_size": 13.5}, "CCSD(T) against ωB97M-V": {"on_each_member's_sign": {"agree": 2, "disagree": 0}, "on_each_pair's_order": {"agree": 1, "disagree": 0}, "mean_difference": 4.55, "mean_absolute_difference_as_percent_of_the_mean_size": 8.6, "mean_absolute_difference_in_changes_between_members_as_percent_of_their_mean_size": 0.6}, "ωB97M-V in C-PCM against ωB97M-V": {"on_each_member's_sign": {"agree": 2, "disagree": 0}, "on_each_pair's_order": {"agree": 1, "disagree": 0}, "mean_difference": 1.1, "mean_absolute_difference_as_percent_of_the_mean_size": 2.1, "mean_absolute_difference_in_changes_between_members_as_percent_of_their_mean_size": 7.7}}}]}